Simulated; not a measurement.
{"formula": "C13H17BrO3", "space_group": "P2_1", "property": "effective masses", "method": {"name": "r²SCAN+rVV10 without spin–orbit coupling or phonons, as the bare bands' conductivity masses, averaged over each edge's carriers at 300 K", "program": "The DFT code and BoltzTraP2 26.3.1"}, "notes": ["A carrier's mass is the harmonic mean over directions.", "The distance to the next band is the least at one k-point, among the states within 0.1 eV of the edge.", "A density-of-states mass gives the effective density of states at 300 K, and can lie under the conductivity mass where a band isn't parabolic.", "Values are capped at 50 mₑ. A heavier mass is only rough, and the interpolation's noise can make it far too light.", "Coordinates of k are in the reciprocal axes of the conventional cell.", "The remaining notes are on the crystal's structure and ground state.", "In a crystal of molecules, the gap in r²SCAN+rVV10 was typically 35 to 45% narrower than by G₀W₀ in our tests."], "caution": "The crystal's structure or ground state is in some doubt; see the notes after the results.", "structure": {"cell": {"a": 6.365, "b": 7.522, "c": 14.049, "beta": 111.09}, "sites": [["C", "2a", 0.0432, 0, -0.0307], ["C", "2a", 0.1321, 0.0289, 0.8939], ["C", "2a", 0.1686, 0.0503, 0.069], ["C", "2a", 0.204, 0.3094, 0.5782], ["C", "2a", 0.3727, 0.4195, 0.3341], ["C", "2a", 0.3169, 0.4715, 0.6383], ["C", "2a", 0.3442, 0.1071, 0.9164], ["C", "2a", 0.3781, 0.1302, 0.0941], ["C", "2a", 0.3807, 0.175, 0.5721], ["C", "2a", 0.386, 0.0646, 0.7467], ["C", "2a", 0.4824, 0.5943, 0.3215], ["C", "2a", 0.4631, 0.1588, 0.0171], ["C", "2a", 0.447, 0.1359, 0.8402], ["H", "2a", -0.0115, 0.2621, 0.439], ["H", "2a", 0.0344, 0.9907, 0.8162], ["H", "2a", 0.0187, 0.5433, 0.6401], ["H", "2a", 0.1213, 0.4398, 1.0487], ["H", "2a", 0.0998, 0.2449, 0.6164], ["H", "2a", 0.2694, 0.3663, 0.2598], ["H", "2a", 0.2685, 0.4365, 0.3805], ["H", "2a", 0.2446, 0.9723, 0.7198], ["H", "2a", 0.1637, 0.9798, 0.5159], ["H", "2a", 0.3487, 0.6901, 0.2832], ["H", "2a", 0.5008, 0.3203, 0.3714], ["H", "2a", 0.3735, 0.7215, 0.9641], ["H", "2a", 0.4299, 0.4303, 0.714], ["H", "2a", 0.4048, 0.7214, 0.1348], ["H", "2a", 0.4167, 0.5368, 0.5993], ["H", "2a", 0.474, 0.1708, 0.1716], ["H", "2a", 0.4989, 0.2449, 0.5446], ["O", "2a", 0.0613, 0.3668, 0.4792], ["O", "2a", 0.1612, 0.6004, 0.6495], ["O", "2a", 0.2777, 1.0444, 0.497], ["Br", "2a", 0.0431, 0.0135, 0.1717]], "relaxed_in": "r²SCAN+rVV10", "starting_structure": "a measured one from the Crystallography Open Database"}, "values": {"electron_mass_mₑ": 13, "electron_masses_by_direction_mₑ": {"along b": 7.4, "at 2° from a": 12, "at 2° from the normal to the ab plane": "over 50"}, "electron_density_of_states_mass_mₑ": 8.4, "effective_density_of_conduction_states_at_300_K_per_cm3": 6.1e+20, "conduction_bottom_at": "zone-boundary point k = (0.5, 0, 0)", "distance_to_the_next_conduction_band_eV": 0.0, "hole_mass_mₑ": 4.2, "hole_masses_by_direction_mₑ": {"at 20° from a": 3.0, "along b": 3.8, "at 20° from the normal to the ab plane": 7.7}, "hole_density_of_states_mass_mₑ": 3.3, "effective_density_of_valence_states_at_300_K_per_cm3": 1.5e+20, "valence_top_at": "zone-boundary point k = (0, 0, 0.5)", "distance_to_the_next_valence_band_eV": 0.15}, "ground_state": {"method": "r²SCAN+rVV10", "program": "dft", "energy_above_hull_meV_per_atom": 189, "magnetic_order": "none"}, "notes_on_the_results": {"notes": ["Electrons, whose edge lies at the zone-boundary point k = (0.5, 0, 0): 7.44 mₑ along b, 12.0 at 2° from a and 120 at 2° from the normal to the ab plane, with a harmonic mean of 13.3. Their density-of-states mass, with all bands and valleys, is 8.41 mₑ. At the edge's own wavevector, the next band lies 0.26 eV higher. Among the states within 0.1 eV of the edge, that vertical distance falls to zero.", "The remaining notes are on the crystal's structure and ground state.", "The crystal's relaxation moved far from the starting structure.", "Its cell's a ends 10% longer than in the measured structure from which it began, which is beyond the usual error."], "on_the_method": {"known_error": "We have no test on crystals of molecules or on bands as narrow as its electrons' and holes', whose masses depend strongly on the functional, and whose real carriers often hop as small polarons."}}, "run_times": {"this_property": ["r²SCAN+rVV10 single point with band energies, 6 runs (68 atoms, 18 k-points): from 13 s (bands at 1 k-point) to 1.9 min (bands at 320 k-points) on 16 vCPUs, summing to 6.3 min.", "BoltzTraP2, band interpolation and Boltzmann transport (68 atoms, 4 bands, 248 irreducible k-points): 2 s on 4 vCPUs (AMD EPYC).", "Together these used 1.7 vCPU-hours."]}}